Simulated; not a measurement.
{"film": "amorphous In–Ga–Zn oxide (In:Ga:Zn = 4:2:3)", "defect": "one added H", "method": "Plane-wave PAW DFT in VASP 6.6.1, with the potentials In_d, Ga_d_GW, Zn, O and H, at 450 eV, in a periodic amorphous cell of about 72 metal atoms, made self-consistent at the one k-point (¼, ¼, ¼). Each run begins with a rough one in PBEsol, which in a charged cell gives a BRMIX warning, as it starts from neutral atoms. Every run is a single point at a structure that r²SCAN relaxed in our DFT code, in a cell that a learned potential had quenched. A defect's structure is a minimum from a search about one site. It needn't be the lowest there, nor its charge the stable one. The cell has one defect for about 100 O, and a uniform background cancels any charge. Its O are matched to the perfect film's by the least movement, which also names any vacant site, and a distance from the defect is from the nearest of that site and its H. r²SCAN and LAK are meta-GGAs, and HSE06 is a screened hybrid. A shift is a core electron's binding energy, as XPS sees it, less its element's mean in the perfect cell. An initial-state shift has no hole, and is that of the depth of r²SCAN's 1s level, for the metals too. A shift with the hole comes from the cost in total energy of taking an electron from one atom's O 1s, In 3d, Ga 2p or Zn 2p shell and out of the cell, while the valence electrons relax, without spin, and the atoms and the other core electrons are held. That cost less the 1s level's depth is set against its mean over eight O, or two atoms of that metal, drawn at random from the perfect cell, and the difference is added to the initial-state shift. A defect's cell is aligned with the perfect one on the levels of the half of the atoms that lie furthest from the defect. The atoms described are any hydroxyl's O, the nearest metal to any H on metal and, where electrons are trapped, the nearby metal or pair of metals whose spheres gain most s electrons in r²SCAN. Beside an H, those must also match the metals that hold the electrons in our DFT code. If that leaves no O or no metal, the most changed one is added, which is that within 4 Å whose 1s level the defect moves most, up or down. In, Ga and Zn count as bonded to O within 2.65, 2.35 and 2.5 Å, and to H within 2.45, 2.2 and 2.25, and H to O within 1.3.", "film's_making": "The film is modelled by 6 cubic, periodic and stoichiometric cells of 168 atoms, with no surface and no hydrogen of their own. A learned potential cooled each from a melt, at 10 K/ps from 1,900 to 700 K, at no pressure. 2 more of this film's cells were dropped for beginning to crystallise. r²SCAN relaxed the cells to zero pressure, though a cube keeps a shear stress of about 1 GPa, and aged them: it put a vacancy (neutral, and +2) or a proton at each O, or a hydride beside each metal atom, relaxed, undid that and relaxed again, and kept any form that was over 0.04 eV lower with no O–O or metal–metal bond. A wider search can still find lower ones. A sputtered or ALD film isn't made so, and its structure may differ.", "known_errors": "An initial-state shift can have the wrong sign beside a defect: in our first 450 or so defects, r²SCAN's hole added 0.4 to 1.0 eV at a hydroxyl, and took 0.3 to 1.0 eV from a metal with trapped electrons, 0.2 ± 0.1 from a hydride's metal and 0.1 ± 0.2 from an O beside a vacancy. Beside a charged defect that was alone, with no free carriers, the shifts would be roughly 0.2 eV higher for each positive charge and lower for each negative one, which can be 100% of them, and that isn't added. The few drawn atoms leave the zero of the shifts with a hole unsure by about 0.04 eV, or 8% of a shift of 0.5 eV. In five defects' cells, a cutoff of 600 eV or four k-points moved r²SCAN's shifts by at most 0.01 eV, or 2% of their mean size. Between gases, such shifts were within about 5% of those of PySCF with all electrons, though each metal had only two or three gases. No larger cell was tried, and no second code has repeated a film.", "lab_check": "Against hydroxyls' measured O 1s shifts in eight crystalline hydroxides and oxyhydroxides, r²SCAN's were 14% (0.16 eV) off on average, mostly too small, which passes our bar of 25%. LAK's and HSE06's were 12% off. In amorphous InGaZnO₄, ZnGa₂O₄ and ZnAl₂O₄, seven separations of O 1s from a metal's line, less the same in that metal's own oxide, were 92% (0.23 eV) off in r²SCAN, which misses that bar, though the sources themselves scatter by 0.1 to 0.3 eV. The shifts of metal–metal bonds in GaSe and InSe had the right sign and were 33% too small, but are too few for a test. No shift at a vacancy or a hydride was checked.", "series": "XPS shifts: added H atoms in amorphous In–Ga–Zn oxide (In:Ga:Zn = 4:2:3)", "cell": {"name": "cell 3, site 123", "atoms_with_no_defect": "In32 Ga16 Zn24 O96", "side_Å": 13.0, "film's_density_g/cm³": 6.04}, "charge": "−1", "hydrogen_is": "a hydroxyl", "atoms_within_4_Å_of_the_defect_or_described_below,_by_their_numbers_in_this_cell,_xyz_in_Å": "H 168: 0.00 0.00 0.00; O 82: -0.27 0.93 0.15; O 101: 1.40 -1.46 -0.08; Zn 59: 1.36 1.95 -0.22; Ga 32: -2.14 1.19 0.29; O 86: -2.60 -0.22 -0.96; O 72: -0.51 -1.75 2.14; Zn 61: 1.35 -1.88 1.85; In 1: -1.59 -1.50 -2.34; O 123: -1.21 -2.93 -0.72; Ga 39: -1.29 -0.36 2.97; O 110: -2.61 0.48 1.93; Zn 63: 0.72 -3.23 -0.69; Zn 49: -1.72 -2.77 1.09; O 122: 3.20 1.27 -0.12; O 115: 1.42 2.29 -2.16; In 25: 3.28 -1.01 -0.79; O 150: 2.58 -0.45 -2.69; In 27: 0.93 -1.51 -3.34; O 125: -2.05 2.99 1.25; O 79: -0.10 0.74 3.78; O 117: 1.13 3.61 0.85", "about_this_form": ["In r²SCAN this form's highest filled level lies over the conduction edge or within 0.3 eV of it, so in a larger cell the band may take its electrons.", "The perfect film here is a lower form of the cell, to which the search for this defect led, though the drawn atoms are the first form's.", "Its H is bonded as at charge +1, and metals nearby trap the two further electrons. Except in Ga-rich films with no In, such forms nearly always lie over their site's form at +1 in HSE06, even with the Fermi level at the conduction edge.", "The film doesn't go back once this defect is undone, so its changes include a lasting rearrangement."], "atoms": [{"line": "O 1s of atom 82", "is": "a hydroxyl's O", "neighbours_(and_how_many_O_each_metal_has)": "Ga at 1.90 Å (5 O), Zn at 1.96 Å (4 O); H at 0.981 Å", "from_the_defect_Å": 0.98, "in_the_perfect_film": "Ga at 1.86 Å (5 O), Zn at 1.93 Å (4 O), In at 2.05 Å (5 O)", "moved_from_there_Å": 0.19, "initial-state_shift_in_r²SCAN_eV": 0.69, "of_which_the_change_from_the_perfect_film_eV": 0.65, "shift_with_the_hole_eV": {"r²SCAN": 1.48, "LAK": 1.6, "HSE06": 1.47}}, {"line": "In 3d of atom 1", "is": "a metal with a share of the trapped electrons", "neighbours": "O at 2.13, 2.18, 2.19 and 2.32 Å; nearest metal In at 2.72 Å", "from_the_defect_Å": 3.2, "in_the_perfect_film": "O at 2.05, 2.12, 2.14, 2.28 and 2.34 Å; nearest metal Zn at 2.95 Å", "moved_from_there_Å": 2.13, "s_electrons_gained_in_r²SCAN": 0.17, "initial-state_shift_in_r²SCAN_eV": 0.07, "of_which_the_change_from_the_perfect_film_eV": -0.51, "shift_with_the_hole_eV": {"r²SCAN": -0.46, "LAK": -0.49, "HSE06": -0.5}}, {"line": "In 3d of atom 27", "is": "a metal with a share of the trapped electrons", "neighbours": "O at 2.06, 2.11, 2.22 and 2.36 Å; nearest metal In at 2.72 Å", "from_the_defect_Å": 3.79, "in_the_perfect_film": "O at 2.08, 2.13, 2.23, 2.25, 2.26 and 2.32 Å; nearest metal Ga at 3.12 Å", "moved_from_there_Å": 0.89, "s_electrons_gained_in_r²SCAN": 0.1, "initial-state_shift_in_r²SCAN_eV": -0.04, "of_which_the_change_from_the_perfect_film_eV": -0.22, "shift_with_the_hole_eV": {"r²SCAN": -0.5, "LAK": -0.55, "HSE06": -0.53}}], "other_atoms_within_4_Å": {"columns": "the atom (and its neighbours), its distance from the defect in Å, its initial-state shift in r²SCAN, and the change in that from the perfect film, in eV", "rows": ["O 101 (InZn2, was In2Zn2) 2.02 -0.56 -0.50", "Zn 59 (4 O) 2.39 -0.08 0.20", "Ga 32 (5 O) 2.47 0.44 0.14", "O 86 (In3Ga) 2.78 0.14 -0.13", "O 72 (GaZn2) 2.81 -0.05 -0.09", "Zn 61 (4 O) 2.97 -0.26 -0.17", "O 123 (InZn3) 3.25 -0.36 -0.50", "Ga 39 (4 O) 3.26 0.20 0.04", "O 110 (InGa2Zn) 3.28 0.37 -0.04", "Zn 63 (4 O) 3.38 -0.33 -0.14", "Zn 49 (4 O) 3.44 0.02 -0.21", "O 122 (InGaZn2) 3.44 0.02 -0.22", "O 115 (GaZn2) 3.46 -0.17 0.44", "In 25 (6 O) 3.52 -0.39 -0.65", "O 150 (In2Ga, was In3Ga) 3.75 -0.17 -0.71", "O 125 (InGaZn2) 3.84 0.27 0.03", "O 79 (Ga2Zn) 3.86 0.45 0.10", "O 117 (Zn4) 3.87 0.31 0.12"]}, "initial-state_shifts_in_r²SCAN_of_the_cell's_95_O_other_than_a_hydroxyl's": {"mean_change_from_the_perfect_film_of_the_11_within_4_Å_eV": -0.14, "greatest_eV": {"here": 1.09, "at_the_same_sites_in_the_perfect_film": 0.92}, "number_over_+0.8_eV": {"here": 3, "at_the_same_sites_in_the_perfect_film": 1}}, "rough_addition_to_the_shifts_beside_the_defect_if_it_were_alone,_with_no_background_or_free_carriers,_as_a_point_charge_in_the_film's_calculated_static_permittivity_eV": -0.2, "mean_seconds_for_one_hole_on_16_vCPUs,_with_the_last_two_starting_from_r²SCAN's_orbitals": {"the start in PBEsol": 234, "r²SCAN": 370, "LAK": 454, "HSE06": 2786}, "run_times": ["r²SCAN ground state, with core levels and field gradients, in VASP, 2 runs (168 to 169 atoms): 749 to 877 s each on 16 vCPUs (AMD EPYC, Intel Xeon).", "single points with a core hole in r²SCAN, then LAK, then HSE06, in VASP, 3 runs (169 atoms): 3,413 to 4,547 s each on 16 vCPUs (AMD EPYC, Intel Xeon).", "LAK ground state, with core levels and field gradients, in VASP (169 atoms): 1,139 s on 16 vCPUs (Intel Xeon).", "HSE06 ground state, with core levels and field gradients, in VASP (169 atoms): 3,122 s on 16 vCPUs (Intel Xeon)."]}